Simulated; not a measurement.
{"formula": "SrSnV2O8", "space_group": "C2/c", "property": "point defect", "of": {"defect": "Si on V's site"}, "method": {"name": "r²SCAN supercell at one k-point, searched from several starting structures in PBEsol, relaxed in VASP, given its energies by single points in our DFT code, corrected for its size, and set against HSE06's band edges", "program": "VASP 6.6.1 for the supercells' structures, with our DFT code for their energies, our DFT code for the band edges and the permittivity, and pydefect 0.10.1 for the correction", "known_error": "Twenty-four acceptors' levels were 0.26 eV from measured ones on average, and mostly too deep; formation energies were 0.5 eV off for Schottky and Frenkel pairs, nearly all in halides, and a like calculation of neutral oxygen vacancies was 0.8 eV off. All those tests but the oxygen vacancies' had VASP's energies for the supercells, and not our DFT code's. The cells weren't relaxed again in our DFT code, which would usually change the energies only slightly. A capture's relaxation and emission peak are more sensitive to that."}, "notes": ["Charges from +1 to −1 were calculated, in a supercell of 96 atoms whose images lie 10.3 Å apart. There, at one mean-value k-point, away from Γ, VASP relaxed nine defect structures with PBEsol, and then, with r²SCAN, the best at each charge that the defect held. A relaxation stops, often at its first step in the second functional, once it is predicted to gain under 4 meV more in the first or 8 meV in the second, and that gain is counted. One that runs out of steps may have up to 50 meV left. The size correction (after Kumagai and Oba) uses a static permittivity of 7.3 to 10.4 by axis.", "The remaining notes are on the crystal's structure and ground state.", "In our tests on thirteen oxides of pentavalent V, the gap in r²SCAN was from 13% narrower than the measured one to 30% wider, and more often wider."], "caution": "Some of these results are doubtful; see the notes after them.", "structure": {"cell": {"a": 16.718, "b": 5.669, "c": 8.583, "beta": 118.91}, "sites": [["Sr", "4e", 0, 0.6724, 0.25], ["Sn", "4c", 0.25, 0.25, 0], ["V", "8f", 0.1404, 0.2327, 0.2611], ["O", "8f", 0.0396, 0.2804, 0.087], ["O", "8f", 0.1375, 0.0408, 0.8557], ["O", "8f", 0.1589, 0.4722, 0.4033], ["O", "8f", 0.2254, 0.2254, 0.2083]], "relaxed_in": "r²SCAN", "starting_structure": "a guess, made by putting other elements into another crystal's structure, and relaxing or resizing it with learned potentials"}, "values": {"host_band_gap_eV": 4.86, "stable_charges": [1, 0, -1], "transition_levels": [{"charges": "+1/0", "above_valence_band_eV": 0.46, "below_conduction_band_eV": 4.4}, {"charges": "0/-1", "above_valence_band_eV": 1.67, "below_conduction_band_eV": 3.19}], "formation_energy_with_fermi_level_at_valence_band_top_eV": {"+1": null, "0": 2.37, "-1": 4.03}, "formation_energy_with_fermi_level_in_mid_gap_eV": 1.6, "growth_for_these_energies": {"favours_the_defect": "most", "chemical_potentials_from_elements_at_0_K_eV": {"Si": -6.86, "V": -6.09}, "in_equilibrium_with": ["O₂ gas at 1000 K and 1 bar", "solid SnO₂ from the Materials Project", "solid SiO₂ from the Materials Project", "solid Sr₂V₂O₇ from the Materials Project"]}, "unpaired_electrons": {"+1": null, "0": 1, "-1": 0}, "capture_of_a_carrier": {"charge_before": 0, "captures": "electron", "zero_phonon_line_eV": 3.19, "relaxation_energy_eV": 1.21, "mean_phonon_energy_meV": 65, "huang_rhys_factor": 18.6, "classical_barrier_to_nonradiative_capture_eV": 0.8, "emission_peak_if_radiative_eV": 1.98, "emission_width_at_300_K_eV": 0.72}}, "ground_state": {"method": "r²SCAN", "program": "our DFT code", "energy_above_hull_meV_per_atom": 0, "magnetic_order": "none"}, "notes_on_the_results": {"notes": ["Aligned by the mean electrostatic potential, HSE06's valence-band top lies 0.72 eV below r²SCAN's, and its conduction-band bottom 0.49 eV above r²SCAN's, whose gap is 3.65 eV with the supercell's settings. These values leave out spin–orbit coupling, which hardly changes the ground state's gap. Unless it is said below, a deep level stays put while those edges move, so its depth changes by that edge's shift.", "The formation energies and levels are from single points in our DFT code with r²SCAN, at the same k-point, on the structures that VASP relaxed: the perfect cell's and the defect's at charges of +1, 0 and −1. The elements' energies are our DFT code's too, as the chemical potentials are. The structures, the spins, the orbitals that decide which states count and the relaxation that follows a capture are VASP's. So are r²SCAN's own gap and band edges above, and the energy by which the perfect crystal traps a carrier, which therefore compares only roughly with the energies here.", "At a charge of −1, it has 4 O at 1.61 to 1.67 Å, where V had 4 O at 1.65 to 1.76 Å. At a charge of 0, with one unpaired electron and 72% of the atoms' spin on one O, it has 4 O at 1.60 to 1.67 Å, where V had 4 O at 1.65 to 1.76 Å. At a charge of +1, it has 4 O at 1.58 to 1.68 Å, where V had 4 O at 1.65 to 1.76 Å, and lies 0.4 Å off the site, and one O atom has moved 0.9 Å off its site, and two O have formed a bond of 1.58 Å.", "At a charge of 0 the defect can capture an electron from the conduction-band bottom, which frees 3.19 eV. The atoms then move, by 4.5 amu^½ Å in mass-weighted distance, and give 1.21 eV to phonons, so the emission peaks at 1.98 eV. Of that relaxation, 0.28 eV is the correction for the cell's size, mostly for the ions' polarisation beyond it. The motion and its forces are only those within the cell. By the forces that set off that motion, the phonons' mean energy is 65 meV, and so the Huang–Rhys factor is 19. That makes the band 0.66 eV wide at half its height in the cold, and 0.72 eV at 300 K. The two states' parabolas cross 0.80 eV up, which is the classical barrier to capture without light. Any error in HSE06's gap passes into these energies. Stiff modes rule the phonons' mean energy, so the Huang–Rhys factor is a lower bound. The electron is taken from its band's edge, though by this method it first traps itself in this crystal, by 0.58 eV, which would lower the zero-phonon line by as much. In our tests in GaN, this method's emission peaks were 0.15 to 0.9 eV too low.", "O₂ is taken as no richer than at 1000 K and 1 bar, and all else is at 0 K. With the Fermi level less than 0.83 eV below the conduction-band bottom its energy is below zero, so it would form until it had pushed the Fermi level back.", "The level (+1/0) lies inside r²SCAN's own valence band, and would leave the gap if it moved with that edge to HSE06's. By this method, the last hole at a charge of +1 is bound hardly more deeply, if at all, than one that traps itself in the perfect crystal, which gains 0.51 eV with its self-interaction avoided. So it may belong or pass to the host, and that charge may not be stable. This Si has no valence electron left to give once the defect's charge is −1, so at +1 the further holes are on the host's atoms. Only the nearest neighbours are listed, so longer bonds may be left out. In such a compound of V, HSE06's gap may be too wide as well as too narrow, and the levels' depths err with it. The edges' error also passes into the formation energies of charged states, and of those with a shallow or localised carrier.", "With two or more holes, this defect may have a lower structure than the search found, since two O atoms can then bond, and not every pair was tried. So the values that this is likeliest to change aren't given, and the others are for the structures that were found."]}, "run_times": {"this_property": ["Our DFT code, HSE06 single point with band energies (24 atoms, 16 k-points, bands at 2 k-points): 61 s on 16 vCPUs (Intel Xeon).", "Our DFT code, r²SCAN single point with band energies (24 atoms, 60 k-points, bands at 4 k-points): 9 s on 16 vCPUs (Intel Xeon).", "Our DFT code, r²SCAN DFPT Γ-point phonons, permittivity and Born charges with their ground state (24 atoms, 24 k-points, further k-points of its own for the field's response): 54 s on 16 vCPUs (Intel Xeon).", "pydefect, finite-size charge corrections, 10 runs: 2 to 4 s each on 4 vCPUs (AMD EPYC), summing to 27 s.", "Our DFT code, r²SCAN single point, 4 runs (96 atoms, 1 k-point): from 66 s to 3.2 min (spin-polarised) on 4 vCPUs (Intel Xeon), summing to 8.1 min.", "Its runs, timed or not, include those on the perfect crystal, and any on an element, but not those behind its hull of competing phases."]}}